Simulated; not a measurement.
{"formula": "Ca4LaO(BO3)3", "space_group": "Cm", "property": "relaxed structure and ground state", "method": {"name": "PBE+D3", "program": "dft", "in_general": "The crystal is relaxed with density functional theory in a plane-wave PAW code, using PBE+D3, with spin. That is PBE, a GGA functional, with the D3(BJ) correction for dispersion forces. DFT starts from a learned potential's guess (PET-MAD or PET-OMat) where that lies near the starting structure, and from the starting structure too where the guess goes far. A few collinear magnetic orders are tried wherever a moment survives, and the relaxation keeps the starting symmetry unless such an order lowers it. All this is at 0 K, for perfectly ordered crystals, without zero-point energy, spin–orbit coupling or a Hubbard U."}, "values": {"volume_Å3_per_atom": 12.91, "density_g_per_cm3": 3.51, "formation_energy_eV_per_atom": -3.051, "band_gap_eV": 4.45, "least_direct_gap_eV": 4.45, "magnetic_order": "none"}, "structure": {"cell": {"a": 8.141, "b": 16.069, "c": 3.624, "beta": 101.35}, "sites": [["Ca", "4b", 0, 0.1142, 0], ["Ca", "4b", 0.1284, 0.3183, 0.337], ["La", "2a", 0.3536, 0, 0.665], ["B", "2a", 0.7404, 0, 0.3762], ["B", "4b", 0.3129, 0.1958, 0.7576], ["O", "2a", 0.1737, 0, 0.082], ["O", "2a", 0.5667, 0, 0.2769], ["O", "4b", 0.1589, 0.169, 0.5583], ["O", "4b", 0.3229, 0.2707, 0.9475], ["O", "4b", 0.3256, 0.425, 0.4253], ["O", "4b", 0.4558, 0.148, 0.7619]], "relaxed_in": "PBE+D3", "starting_structure": "a measured one from the Crystallography Open Database", "before_relaxation": {"space_group": "Cm", "cell": {"a": 8.183, "b": 16.11, "c": 3.623, "beta": 101.36}, "sites": [["Ca", "4b", 0, 0.1138, 0], ["Ca", "4b", 0.124, 0.32, 0.3307], ["La", "2a", 0.3505, 0, 0.6651], ["B", "2a", 0.7419, 0, 0.3761], ["B", "4b", 0.3127, 0.1954, 0.7531], ["O", "2a", 0.1752, 0, 0.0811], ["O", "2a", 0.5707, 0, 0.2791], ["O", "4b", 0.1591, 0.1699, 0.5582], ["O", "4b", 0.3238, 0.2703, 0.9421], ["O", "4b", 0.3274, 0.4256, 0.4252], ["O", "4b", 0.454, 0.1478, 0.7587]]}}, "measured": ["Measured at an unlisted temperature: a = 8.183 Å, b = 16.110 Å, c = 3.623 Å and β = 101.36° (Zhurnal Neorganicheskoi Khimii 48, 5, 2003; COD 1510887). The relaxed volume is 0.7% smaller. In the measured cell, the relaxed fractional coordinates put every atom within 0.05 Å of its measured place."], "notes_on_the_results": {"notes": ["Relaxed Ca₄LaO(BO₃)₃: space group Cm, 18 atoms in the primitive cell, 12.91 Å³ per atom, 3.51 g/cm³", "Neighbours: Ca1 has 6 O at 2.30 to 2.41 Å [CaO₆ octahedron, angles 80 to 100°]. Ca2 has 8 O (6 at 2.33 to 2.57 and 2 at 2.96 to 2.97 Å). La has 6 O at 2.30 to 2.53 Å [LaO₆ octahedron, uneven bonds, angles 74 to 105°; 2 more O at 3.13 Å]. B1 and B2 have 3 O at 1.38 to 1.39 Å. O1 has 2 Ca at 2.30 Å and 2 La at 2.30 and 2.32 Å. O2 has 1 B at 1.39 Å, 2 La at 2.44 and 2.53 Å and 2 Ca at 2.96 Å. O3 and O5 have 1 B at 1.38 to 1.39 Å and 3 Ca at 2.33 to 2.53 Å. O4 has 1 B at 1.38 Å and 4 Ca (3 at 2.33 to 2.57 and 1 at 2.97 Å). O6 has 1 B at 1.39 Å, 2 Ca at 2.34 Å and 1 La at 2.52 Å. The shortest Ca–B distance is 2.75 Å, Ca–Ca 3.58 Å, La–La 3.62 Å and Ca–La 3.81 Å.", "Formation energy: −3.051 eV per atom, from fcc Ca (space group Fm-3m), double hcp La (space group P6_3/mmc), α-rhombohedral B (space group R-3m) and O₂ molecules.", "Magnetism: no moments survive from a start with parallel spins.", "Band gap (PBE+D3): 4.45 eV, direct, at Γ."]}, "run_times": {"this_calculation": ["PBE+D3 single point, 2 runs (18 atoms): 27 s (48 k-points, spin-polarised) and 35 s (192 k-points) on 4 vCPUs (Intel Xeon).", "PBE+D3 relaxation (18 atoms, 48 k-points, 5 steps): 23 s on 4 vCPUs (Intel Xeon).", "PBE+D3 single point with band energies (18 atoms, 48 k-points, bands at 94 k-points): 12 s on 16 vCPUs (Intel Xeon).", "PBE+D3 single point with band energies (18 atoms, 48 k-points, bands at 5 k-points): 15 s on 4 vCPUs (Intel Xeon).", "s-dftd3, D3 dispersion energies at several volumes (18 atoms): 1 s on 4 vCPUs (AMD EPYC).", "Together these used 9.9 vCPU-minutes."]}}